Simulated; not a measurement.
{"material": "A free film of monoclinic (P2₁/c) ZrO2 with (001) faces, 6 layers of cations thick, in a 2×1 cell, at its crystal's own lattice, bare, doped with 1 × (2 Dy for Zr and 1 O vacancy) in the cell", "series": ["A free film of ZrO2, 6 layers of cations thick, with 4 in each, at its crystal's own lattice, doped with 1 × (2 Dy for Zr and 1 O vacancy) in the cell. What changes is the phase and its face.", "A free film of monoclinic (P2₁/c) ZrO2 with (001) faces, 6 layers of cations thick, in a 2×1 cell, at its crystal's own lattice, bare, doped with 1 × (a dopant's neutral group) in the cell. What changes is the dopant.", "A free film of a compound in the phase monoclinic (P2₁/c) with (001) faces, 6 layers of cations thick, in a 2×1 cell, at its crystal's own lattice, bare, doped with 1 × (2 Dy for the host's cation and 1 O vacancy) in the cell. What changes is the compound."], "method": "Plane-wave PAW DFT in VASP 6.6.1, with static nuclei and a 600 eV cutoff, on a neutral periodic film of Zr22Dy2O47 with 14 Å of vacuum and a dipole correction. It was cut from the crystal's r²SCAN+rVV10 structure (indexed on a cell of 5.130, 5.234 and 5.291 Å at 90.0°, 99.1° and 90.0°), with a face of 10.259 × 5.234 Å at 90.0°. The 4f shell of Dy is held in the core. Energies are on a 1×2 k-mesh that is shifted off Γ. Levels are on a 1×2 one with Γ, which can miss a band's edge, and so are HSE06's energies, as differences from r²SCAN+rVV10's. One-shot HSE06 is HSE06's energy and levels on r²SCAN+rVV10's orbitals, without self-consistency. There is no vibrational energy, substrate or electrode. The cell has 24 cation sites, 4 in each layer, so the dopants aren't dilute. At each depth the learned potential PET-MAD, with an electrostatic term of ours, searched their sites and surroundings, from the undoped film's r²SCAN+rVV10 structure. The dopants stay in the named layers of cations, or for an anion beside them, and anything that only balances their charge may lie about a layer further. The middle is only 2 layers under a face's, so it isn't the bulk. It is both central layers, which dopants may share, so the sign of the vacuum's step there can depend on which the search took. r²SCAN+rVV10 relaxed the lowest few, with every atom free and steps from PET-MAD, and the other functionals' values are single points on the lowest that keeps the phase, or failing that the lowest. For the solution energy the undoped film takes up 2 cations of bixbyite Dy2O3 and gives off 2 cations of monoclinic ZrO2. By our own mark, a doped film keeps its phase if the bonds of the half of its cations that lie furthest from the dopants are, as vectors, within 0.16 Å of the undoped film's on average.", "known_errors": ["r²SCAN+rVV10's segregation energies, against 4 estimated from annealed surfaces (Y in ZrO2 and Al2O3, Ca in MgO and Mg in Al2O3): 143% off on average (our mark is 50%), and 3 are too large in size; 4 of 4 have the right sign. This missed our marks. Their trends across dopants, and the solution energies, are unchecked.", "The crystals' ionisation energies in HSE06, one-shot or self-consistent, against 9 from photoemission on oxides and GaN: 7% off on average (our mark is 10%), and 3 are too large in size; the changes between them are 71% off (mark 50%), and 24 of 27 go the right way. This missed our marks.", "A search with twice the effort, from another seed, found a lower form, by over 0.05 eV a cell, in 3 of 35 of the dopants' depths that keep their phase. The largest gain was 1.05 eV a cell, or 70% of their mean solution energy.", "In PBEsol, Quantum ESPRESSO's energies for each area differ from VASP's by 1.1% on average, in 82 of our bare films.", "On average over the 319 of our bare ZrO2 films that had both, one-shot HSE06 differs from self-consistent HSE06 by 0.2% in the energy for each area, +0.05 eV (+0.6%) in the ionisation energy and +0.12 eV (+2.4%) in the gap.", "A dopant's own empty level may be further off. One-shot gaps are wider than self-consistent ones by 10% in TiO2, 32% in CeO2, and within 5% of them in our other compounds that had both.", "A doped film often has several nearly tied forms, and which is lowest can change the vacuum's step by 1 eV, or as much as its whole size."], "doubts": ["Some of these results are doubtful; see the notes after them."], "thickness_at_the_crystal's_density_nm": 1.57, "segregation_energy_eV_per_Dy": {"about": "The film's energy with the dopants there, over that with them in its middle.", "in the top layer": {"r²SCAN+rVV10": -0.215, "r²SCAN": -0.201, "PBEsol": -0.187, "LDA": -0.256, "one-shot HSE06": -0.184, "methods_agree_on_the_sign": "yes"}, "in the second layer": {"r²SCAN+rVV10": -0.204, "r²SCAN": -0.26, "PBEsol": -0.222, "LDA": -0.124, "one-shot HSE06": -0.311, "methods_agree_on_the_sign": "yes"}}, "about_the_edges": "Against the vacuum beside each face. The film's own edges are its last filled and first empty levels, wherever in the film they lie.", "the_undoped_film's_own_edges_eV": {"r²SCAN+rVV10": {"top": {"ionisation_energy": 8.11, "electron_affinity": 3.84}, "bottom": {"ionisation_energy": 8.11, "electron_affinity": 3.84}, "gap": 4.27}, "one-shot HSE06": {"top": {"ionisation_energy": 8.86, "electron_affinity": 3.36}, "bottom": {"ionisation_energy": 8.87, "electron_affinity": 3.37}, "gap": 5.5}}, "about_the_sites": "Coordinations are Hoppe's effective ones, with their weighted bond lengths, and charges are Bader's. A vacancy's place is the undoped film's O site that is left over when the others are paired with the doped film's anions. Those often move so that two or more sites share the vacancy, and another of them, a few Å away, could then as well have been given.", "with_the_dopants": {"in the top layer": {"search": "PET-MAD relaxed 805 starts, of which 0 left the phase, and r²SCAN+rVV10 relaxed 3. Of PET-MAD's starts, 9 came from the forms that like dopants or hosts take. The others ended +0.16 and +0.18 eV from this one.", "r²SCAN+rVV10_change_in_the_bonds_far_from_them_A": 0.05, "that_change_in_each_layer_from_the_top_A": [0.66, 0.3, 0.14, 0.07, 0.05, 0.04], "solution_energy_eV_per_Dy": {"r²SCAN+rVV10": -0.078, "r²SCAN": -0.003, "PBEsol": -0.063, "LDA": -0.24, "one-shot HSE06": 0.033, "methods_agree_on_the_sign": "no"}, "change_from_the_undoped_film_in_the_top's_vacuum_over_the_bottom's_eV": {"PBEsol": -1.05, "LDA": -1.04}, "the_film's_own_edges_eV": {"r²SCAN+rVV10": {"top": {"ionisation_energy": 6.68, "electron_affinity": 2.71}, "bottom": {"ionisation_energy": 7.8, "electron_affinity": 3.83}, "gap": 3.97}, "one-shot HSE06": {"top": {"ionisation_energy": 7.45, "electron_affinity": 2.28}, "bottom": {"ionisation_energy": 8.57, "electron_affinity": 3.4}, "gap": 5.17}}, "r²SCAN+rVV10_sites": [{"what": "Dy", "depth_under_the_top_layer_A": 0.0, "coordination": 4.4, "bond_A": 2.184, "bader_charge_e": 2.09}, {"what": "Dy", "depth_under_the_top_layer_A": 0.39, "distances_to_those_before_A": [4.14], "coordination": 4.9, "bond_A": 2.241, "bader_charge_e": 2.07}, {"what": "O vacancy", "depth_under_the_top_layer_A": -1.15, "distances_to_those_before_A": [2.38, 2.63]}]}, "in the second layer": {"search": "PET-MAD relaxed 1014 starts, of which 46 left the phase, and r²SCAN+rVV10 relaxed 2. Of PET-MAD's starts, 29 came from the forms that like dopants or hosts take. The others ended +0.18 eV from this one.", "r²SCAN+rVV10_change_in_the_bonds_far_from_them_A": 0.02, "that_change_in_each_layer_from_the_top_A": [0.74, 0.43, 0.06, 0.03, 0.01, 0.01], "solution_energy_eV_per_Dy": {"r²SCAN+rVV10": -0.066, "r²SCAN": -0.063, "PBEsol": -0.097, "LDA": -0.107, "one-shot HSE06": -0.094, "methods_agree_on_the_sign": "yes"}, "change_from_the_undoped_film_in_the_top's_vacuum_over_the_bottom's_eV": {"PBEsol": -0.5, "LDA": -0.5}, "the_film's_own_edges_eV": {"r²SCAN+rVV10": {"top": {"ionisation_energy": 7.54, "electron_affinity": 3.32}, "bottom": {"ionisation_energy": 8.11, "electron_affinity": 3.89}, "gap": 4.22}, "one-shot HSE06": {"top": {"ionisation_energy": 8.29, "electron_affinity": 2.89}, "bottom": {"ionisation_energy": 8.86, "electron_affinity": 3.46}, "gap": 5.4}}, "r²SCAN+rVV10_sites": [{"what": "Dy", "depth_under_the_top_layer_A": 2.34, "coordination": 6.4, "bond_A": 2.312, "bader_charge_e": 2.17}, {"what": "Dy", "depth_under_the_top_layer_A": 2.46, "distances_to_those_before_A": [4.85], "coordination": 5.6, "bond_A": 2.261, "bader_charge_e": 2.1}, {"what": "O vacancy", "depth_under_the_top_layer_A": 1.44, "distances_to_those_before_A": [3.85, 2.1]}]}, "in the middle": {"search": "PET-MAD relaxed 927 starts, of which 469 left the phase, and r²SCAN+rVV10 relaxed 7. Of PET-MAD's starts, 32 came from the forms that like dopants or hosts take. The others ended +0.07 (out of the phase), +0.43 (out of the phase), +0.43 (out of the phase), +0.43 (out of the phase), +0.43 (out of the phase) and +0.43 (out of the phase) eV from this one.", "r²SCAN+rVV10_change_in_the_bonds_far_from_them_A": 0.29, "that_change_in_each_layer_from_the_top_A": [0.18, 0.45, 0.69, 0.62, 0.31, 0.24], "solution_energy_eV_per_Dy": {"r²SCAN+rVV10": 0.137, "r²SCAN": 0.198, "PBEsol": 0.124, "LDA": 0.016, "one-shot HSE06": 0.217, "methods_agree_on_the_sign": "too close to tell"}, "change_from_the_undoped_film_in_the_top's_vacuum_over_the_bottom's_eV": {"r²SCAN+rVV10": 0.04, "r²SCAN": 0.04, "PBEsol": 0.04, "LDA": 0.04}, "the_film's_own_edges_eV": {"r²SCAN+rVV10": {"top": {"ionisation_energy": 8.08, "electron_affinity": 3.86}, "bottom": {"ionisation_energy": 8.05, "electron_affinity": 3.83}, "gap": 4.22}, "one-shot HSE06": {"top": {"ionisation_energy": 8.84, "electron_affinity": 3.39}, "bottom": {"ionisation_energy": 8.8, "electron_affinity": 3.36}, "gap": 5.44}}, "r²SCAN+rVV10_sites": [{"what": "Dy", "depth_under_the_top_layer_A": 5.26, "coordination": 7.1, "bond_A": 2.32, "bader_charge_e": 2.13}, {"what": "Dy", "depth_under_the_top_layer_A": 7.8, "distances_to_those_before_A": [6.23], "coordination": 6.5, "bond_A": 2.282, "bader_charge_e": 2.1}, {"what": "O vacancy", "depth_under_the_top_layer_A": 6.64, "distances_to_those_before_A": [4.25, 2.33]}]}}, "r²SCAN+rVV10_structure_with_the_dopants_in_the_top_layer": {"cell_A": [[10.259, 0.0, 0.0], [0.0, 5.234, 0.0], [0.0, 0.0, 29.4]], "fractional_positions": {"O": "0.7178 0.6728 0.7625; 0.9433 0.1764 0.7525; 0.5829 0.1274 0.7425; 0.4240 0.6150 0.7162; 0.9237 0.7224 0.6989; 0.2375 0.2531 0.6849; 0.7477 0.2615 0.6785; 0.2042 0.7655 0.6749; 0.6878 0.7653 0.6713; 0.5020 0.2974 0.6569; 0.0020 0.3069 0.6530; 0.4566 0.8406 0.6257; 0.9721 0.8088 0.6102; 0.2774 0.2512 0.5953; 0.7826 0.2682 0.5902; 0.2388 0.7388 0.5851; 0.7359 0.7568 0.5831; 0.5483 0.1872 0.5651; 0.0505 0.1874 0.5636; 0.5068 0.6876 0.5272; 0.0115 0.6926 0.5216; 0.3214 0.2460 0.5057; 0.8225 0.2486 0.5023; 0.2786 0.7602 0.4958; 0.7792 0.7583 0.4930; 0.5889 0.3122 0.4757; 0.0904 0.3113 0.4747; 0.5589 0.8021 0.4329; 0.0552 0.8031 0.4303; 0.3627 0.2538 0.4163; 0.8619 0.2600 0.4141; 0.3213 0.7435 0.4074; 0.8224 0.7550 0.4023; 0.1262 0.2031 0.3862; 0.6244 0.2247 0.3857; 0.1240 0.7384 0.3361; 0.6211 0.7813 0.3343; 0.8952 0.2619 0.3283; 0.3804 0.1875 0.3275; 0.3822 0.6990 0.3226; 0.8780 0.7678 0.3114; 0.1662 0.2954 0.2934; 0.6576 0.3397 0.2923; 0.1046 0.7945 0.2458; 0.3946 0.8400 0.2410; 0.6729 0.8348 0.2405; 0.9052 0.2938 0.2375", "Zr": "0.7967 0.9723 0.7300; 0.6087 0.4833 0.7194; 0.3374 0.5317 0.6432; 0.8471 0.5550 0.6394; 0.1267 0.0357 0.6294; 0.6361 0.0561 0.6257; 0.3853 0.9636 0.5533; 0.8916 0.9627 0.5493; 0.1683 0.4588 0.5379; 0.6716 0.4617 0.5365; 0.4295 0.5461 0.4626; 0.9316 0.5432 0.4596; 0.2107 0.0412 0.4481; 0.7133 0.0527 0.4467; 0.4716 0.9583 0.3727; 0.9767 0.9620 0.3691; 0.2584 0.4470 0.3582; 0.7461 0.4802 0.3567; 0.2523 0.9373 0.2822; 0.0135 0.5201 0.2771; 0.5384 0.6525 0.2736; 0.7901 0.0735 0.2722", "Dy": "0.0665 0.4464 0.7179; 0.4035 0.0166 0.7048"}}, "notes_on_the_results": {"doubts": ["With the host's own atoms put back, the film with the dopants in the second layer relaxes in PET-MAD to 0.86 eV over the undoped film, so its values probably include a lasting rearrangement of the host.", "No film that was relaxed with the dopants in the middle keeps its phase: the bonds far from them change by 0.29 Å. So the values there, and the segregation energies that count from them, include that rearrangement of the film, and depend on the search.", "The undoped film may have such a lower form too, whether or not its own record has found one, so this doesn't show that the dopants cause it."]}, "run_times": ["a crystal's r²SCAN+rVV10 relaxation in VASP, with steps from PET-MAD, 10 runs (12 to 24 atoms): 274 to 1,537 s each on 16 vCPUs (AMD EPYC, Intel Xeon).", "a search of the faces with the learned potential PET-MAD, 4 runs (36 to 72 atoms): 185 to 308 s each on 16 vCPUs (AMD EPYC, Intel Xeon).", "a film's r²SCAN+rVV10 relaxation in VASP, with steps from PET-MAD, 20 runs (36 to 72 atoms): 546 to 2,624 s each on 16 vCPUs (AMD EPYC, Intel Xeon).", "a crystal's r²SCAN+rVV10 relaxation in VASP, with steps from PET-MAD, 2 runs (12 atoms): 330 to 446 s each on 8 vCPUs (Intel Xeon).", "a search of the dopants' sites with the learned potential PET-MAD, 12 runs (71 atoms): 232 to 776 s each on 32 vCPUs (AMD EPYC, Intel Xeon).", "a search of the dopants' sites with the learned potential PET-MAD, 14 runs (71 atoms): 15 to 134 s each on 8 vCPUs (AMD EPYC, Intel Xeon).", "a film's single points in VASP, in r²SCAN+rVV10, r²SCAN, PBEsol and the LDA, with Bader's charges by critic2, 4 runs (71 to 72 atoms): 1,247 to 1,816 s each on 16 vCPUs (AMD EPYC, Intel Xeon).", "a film's one-shot HSE06 single point in VASP, after one in r²SCAN+rVV10, 4 runs (71 to 72 atoms): 1,032 to 2,297 s each on 16 vCPUs (AMD EPYC, Intel Xeon).", "a crystal's single points in VASP, in r²SCAN+rVV10, r²SCAN, PBEsol and the LDA, with Bader's charges by critic2 (24 atoms): 558 s on 8 vCPUs (AMD EPYC).", "a crystal's one-shot HSE06 single point in VASP, after one in r²SCAN+rVV10, 2 runs (24 to 40 atoms): 138 to 562 s each on 16 vCPUs (AMD EPYC).", "a crystal's r²SCAN+rVV10 relaxation in VASP, with steps from PET-MAD (40 atoms): 1,267 s on 32 vCPUs (AMD EPYC).", "a crystal's single points in VASP, in r²SCAN+rVV10, r²SCAN, PBEsol and the LDA, with Bader's charges by critic2 (40 atoms): 959 s on 32 vCPUs (AMD EPYC).", "a crystal's single points in VASP, in r²SCAN+rVV10, r²SCAN, PBEsol and the LDA, with Bader's charges by critic2 (12 atoms): 179 s on 16 vCPUs (AMD EPYC).", "a crystal's one-shot HSE06 single point in VASP, after one in r²SCAN+rVV10 (12 atoms): 197 s on 8 vCPUs (AMD EPYC)."]}